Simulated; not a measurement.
{"formula": "Li2Cr2O7·2H2O", "space_group": "Cc", "property": "spin–orbit splittings at the band edges", "method": {"name": "r²SCAN with spin–orbit coupling", "program": "dft", "known_error": "In our tests on 11 semiconductors with no atom heavier than tellurium, r²SCAN's split-off energies were typically 5% under the measured ones (in Carrier and Wei, arXiv:cond-mat/0403409), while its gaps are usually too narrow, and its spin splittings have had only one test against measurement (Sakano et al., arXiv:1205.3005)."}, "notes": ["The bands, and so the gap, were made self-consistent with spin–orbit coupling, with no atom moved.", "Coordinates of k are in the reciprocal axes of the conventional cell.", "The remaining notes are on the crystal's structure and ground state.", "In a chromate or an alkali metal's vanadate, the gap in r²SCAN can be too wide, as four were by 15 to 23% in our tests."], "values": {"r²SCAN_gap_without_the_coupling_eV": 3.06, "r²SCAN_gap_with_the_coupling_eV": 3.06, "valence_top_at": "near k = (0, 0.44, 0)", "conduction_bottom_at": "Γ", "valence_spin_splitting_meV": 3, "conduction_spin_splitting_meV": 0, "conduction_spin_splitting_coefficient_α_eV_Å": "under 0.05"}, "structure": {"cell": {"a": 12.227, "b": 7.41, "c": 9.177, "beta": 100.2}, "sites": [["Li", "4a", 0, 0.0692, 0], ["Li", "4a", 0.2452, 0.4198, 0.2937], ["Cr", "4a", 0.1752, 0.1489, 0.7724], ["Cr", "4a", 0.3702, 0.186, 0.0387], ["O", "4a", 0.075, 0.193, 0.858], ["O", "4a", 0.1044, 0.3679, 0.3304], ["O", "4a", 0.1362, 0.0073, 0.6421], ["O", "4a", 0.2231, 0.332, 0.7093], ["O", "4a", 0.2859, 0.0546, 0.9002], ["O", "4a", 0.2959, 0.3084, 0.1269], ["O", "4a", 0.3472, 0.3191, 0.4765], ["O", "4a", 0.4504, 0.3164, 0.9617], ["O", "4a", 0.4404, 0.0419, 0.1448], ["H", "4a", 0.0462, 0.4384, 0.27], ["H", "4a", 0.0658, 0.2946, 0.3925], ["H", "4a", 0.3053, 0.3336, 0.5574], ["H", "4a", 0.3419, 0.1907, 0.4542]], "relaxed_in": "r²SCAN", "starting_structure": "a calculated one from the Materials Cloud three-dimensional crystals database, as copied in the data set Massive Atomic Diversity"}, "ground_state": {"method": "r²SCAN", "program": "dft", "energy_above_hull_meV_per_atom": 23, "magnetic_order": "none"}, "notes_on_the_results": {"notes": ["Without the coupling, neither edge is a threefold level that lies clear of the other bands, so no split-off energy is given.", "Spins at the valence edge: the band's two branches lie 2.7 meV apart. The edge is a valley away from the k-points at which time reversal makes them meet, so it has no linear coefficient.", "Spins at the conduction edge: the band's two branches lie within 1 meV of each other. Near Γ they have no splitting that is linear in k, or one with a coefficient under 0.05 eV Å. The fit gives about 0.006, which is too small to be resolved here.", "The remaining notes are on the crystal's structure and ground state.", "The crystal lies 23 meV per atom above another structure of this formula, one from the Materials Project in space group C2/c."]}, "run_times": {"this_property": ["r²SCAN+SOC single point with band energies (34 atoms, 24 k-points, with a search for the band edges over many further k-points): 82 s on 16 vCPUs (AMD EPYC)."]}}